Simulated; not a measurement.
{"material": "amorphous Ga₂₆S₇₄", "nominal_atomic_percent": {"Ga": 26.0, "S": 74.0}, "how_its_cells_were_made": "A learned potential (a NEP) cooled 6 melts of about 100 atoms (starting temperature 1200 K) at 0.7 K/ps, under 0.3 GPa, and another, PET-MAD, annealed them. VASP, in r²SCAN+rVV10 without spin, then relaxed each glass's atoms and volume at 0 K. The melts were cooled under a load, which was chosen to bring six trial glasses near their measured densities. So fast a quench leaves more disorder than a real glass has, and the composition may really crystallise or unmix.", "cell": "Number 2 of 6. One cell's values scatter about the glass's.", "atoms_in_the_cell": {"Ga": 26, "S": 74}, "structure": {"method": "A learned potential's quench, last relaxed in r²SCAN+rVV10 by our DFT code.", "cubic_cell_side_angstrom": 13.534, "positions_angstrom": {"Ga": [[9.43, 1.06, 4.15], [7.09, 11.64, 12.81], [3.37, 3.15, 2.93], [1.07, 10.86, 4.33], [11.47, 8.89, 2.82], [5.06, 11.9, 8.64], [10.2, 5.84, 8.52], [7.72, 4.57, 10.4], [11.19, 5.31, 2.97], [4.65, 0.71, 0.85], [12.12, 2.12, 2.44], [9.49, 12.4, 6.53], [0.42, 3.82, 5.06], [2.15, 0.16, 2.92], [6.32, 8.27, 12.6], [1.18, 9.62, 11.82], [12.26, 10.6, 6.17], [6.72, 2.54, 2.95], [3.61, 11.94, 11.71], [7.7, 8.86, 2.1], [9.65, 9.21, 13.33], [12.66, 3.59, 7.96], [8.82, 6.93, 4.65], [13.03, 0.4, 5.6], [12.3, 6.93, 5.86], [2.47, 9.34, 9.14]], "S": [[12.31, 10.78, 3.86], [10.82, 0.73, 6.05], [7.86, 2.4, 4.86], [2.56, 4.65, 12.6], [3.47, 9.67, 11.25], [9.16, 12.48, 10.35], [9.01, 5.43, 2.99], [10.17, 7.16, 6.5], [11.8, 3.52, 4.23], [3.71, 3.68, 7.24], [10.54, 10.74, 7.53], [13.47, 0.47, 3.36], [5.31, 0.54, 3.15], [9.41, 8.96, 3.7], [1.32, 2.38, 10.49], [4.54, 6.74, 8.04], [5.95, 2.11, 13.26], [0.56, 2.14, 6.64], [11.14, 11.83, 11.24], [10.25, 1.03, 2.08], [1.78, 4.57, 3.51], [12.04, 7.08, 9.3], [6.95, 10.0, 11.33], [10.2, 9.35, 11.03], [11.58, 7.8, 11.13], [3.66, 7.25, 1.21], [4.82, 8.93, 0.73], [7.12, 11.41, 4.02], [2.67, 11.55, 2.98], [8.26, 13.38, 11.88], [0.41, 9.93, 9.75], [3.72, 1.25, 4.33], [0.81, 7.46, 12.83], [2.61, 7.08, 8.65], [4.95, 12.08, 0.12], [0.05, 8.72, 6.63], [8.18, 7.49, 0.26], [0.87, 11.12, 13.44], [1.56, 12.71, 12.31], [11.12, 12.48, 13.02], [10.79, 5.37, 12.96], [3.74, 10.26, 7.45], [12.61, 7.01, 3.59], [5.4, 6.74, 11.19], [13.12, 3.11, 0.66], [2.82, 3.74, 10.74], [6.89, 3.82, 8.24], [9.06, 12.2, 4.25], [6.78, 7.72, 5.26], [5.28, 4.22, 2.71], [8.44, 10.83, 1.01], [9.23, 3.11, 11.27], [0.15, 5.36, 6.76], [5.58, 9.76, 8.47], [11.72, 8.93, 0.63], [5.28, 2.71, 8.42], [4.47, 13.32, 10.14], [10.45, 3.73, 7.82], [2.58, 1.6, 1.18], [7.57, 1.71, 0.96], [5.96, 4.86, 11.78], [4.44, 5.39, 6.47], [6.07, 12.85, 6.71], [9.28, 3.98, 13.13], [7.79, 13.4, 7.73], [8.42, 6.55, 9.62], [13.06, 3.3, 10.16], [12.28, 4.97, 0.83], [2.5, 6.65, 12.05], [5.99, 8.11, 3.37], [1.86, 7.84, 1.56], [6.61, 10.84, 5.86], [0.55, 12.07, 6.35], [1.56, 8.82, 5.2]]}}, "density": {"method": "The volume that VASP's r²SCAN+rVV10 gave after the learned potential's quench.", "known_error": "It was about 4% under the measured density in 32 chalcogenide glasses and films.", "g_per_cm3": 2.8}, "thermal_conductivity": {"method": "Calculated by the harmonic theory of Allen and Feldman, in r²SCAN+rVV10 without spin, by our plane-wave PAW DFT code. That relaxed the cell's atoms again at its volume, to 0.003 eV/Å, and found its force constants by perturbation theory, at 420 eV and Γ. They were interpolated to 4×4×4 wavevectors. The long-ranged forces of the Born charges are left out in this cell, where the filled and empty levels at that k-point, which may be a defect's, lie within 0.5 eV, and the levels there are smeared by 0.05 eV. A mode's diffusivity sums its couplings to the others by the heat flux, and we gave that sum's delta function a Gaussian's standard deviation of 0.62 meV, which is four spacings of the lower half of the modes. The modes have Bose–Einstein statistics, and the structure is frozen at every temperature. Anharmonicity, the long free paths of sound waves, any electrons' heat and a film's interfaces are left out.", "known_error": "It usually reads low, and it failed its check on changes. For about 35 chalcogenide glasses and films at room temperature, it gave a median of about 0.75 of the measured value, and 0.6 to 1.15 for eight in ten. Most bulk selenides read about 0.7, as did Ge₂Sb₂Te₅, the best-measured film, while one laboratory's films and two Te-rich glasses mostly read high. It followed the changes among bulk Ge–Ga–Se glasses, but among like tellurides it did worse than assuming none. Other temperatures are unchecked, and many such glasses soften or crystallise below 600 K.", "at_300_k_w_per_m_k": 0.192, "along_x_y_and_z_at_300_k_w_per_m_k": [0.219, 0.185, 0.172], "by_temperature_w_per_m_k": {"100 K": 0.158, "150 K": 0.176, "200 K": 0.184, "250 K": 0.189, "300 K": 0.192, "400 K": 0.195, "500 K": 0.197, "600 K": 0.197}}, "run_times": ["r²SCAN+rVV10 relaxation, perturbation theory and Allen–Feldman sums in our DFT code (100 atoms): 662 s on 16 vCPUs (AMD EPYC)."]}